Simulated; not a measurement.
{"formula": "HfPd6Cu5", "space_group": "Cmmm", "property": "electric field gradients and quadrupole couplings", "method": {"name": "r²SCAN", "program": "our DFT code", "known_error": "In our tests on 74 crystals, 83 quadrupole couplings of various elements lay typically 10% from the measured ones, and within 25% four times in five, though small ones can be far off."}, "notes": ["The gradients are for atoms at rest. Vzz is the tensor's principal value of largest size. A coupling is the size of eQVzz/h, for the isotope's tabulated quadrupole moment Q (Stone, IAEA, INDC(NDS)-0833, 2021). A site's number counts its element's sites in the structure's order.", "Spin–orbit coupling is left out, which can move the gradients at and beside Hf. In our tests it moved some heavy elements' by next to nothing, and Bi's in Bi₂Se₃ by over half."], "caution": "Some of these results are doubtful; see the notes after them.", "structure": {"cell": {"a": 4.034, "b": 12.013, "c": 6.896}, "sites": [["Hf", "2a", 0, 0, 0], ["Pd", "4l", 0, 0.5, 0.2567], ["Pd", "8n", 0, 0.1684, 0.256], ["Cu", "2d", 0, 0, 0.5], ["Cu", "4i", 0, 0.3288, 0], ["Cu", "4j", 0, 0.3357, 0.5]], "relaxed_in": "r²SCAN", "starting_structure": "a calculated one from the Alexandria database"}, "values": {"sites": {"Hf": {"Vzz_1e21_V_per_m2": 3.02, "asymmetry": 0.99, "isotope": "177Hf", "quadrupole_coupling_size_MHz": 246, "highest_NQR_line_MHz": 47.3}, "Pd1": {"Vzz_1e21_V_per_m2": -7.36, "asymmetry": 0.75, "isotope": "105Pd", "quadrupole_coupling_size_MHz": 117, "highest_NQR_line_MHz": 32.4}, "Pd2": {"Vzz_1e21_V_per_m2": 7.23, "asymmetry": 0.3, "isotope": "105Pd", "quadrupole_coupling_size_MHz": 115, "highest_NQR_line_MHz": 34.1}, "Cu1": {"Vzz_1e21_V_per_m2": -0.26, "asymmetry": 0.48, "Vzz_axis": "along b", "isotope": "63Cu", "quadrupole_coupling_size_MHz": 1.38, "highest_NQR_line_MHz": 0.717}, "Cu2": {"Vzz_1e21_V_per_m2": -1.97, "asymmetry": 0.27, "Vzz_axis": "along c", "isotope": "63Cu", "quadrupole_coupling_size_MHz": 10.5, "highest_NQR_line_MHz": 5.3}, "Cu3": {"Vzz_1e21_V_per_m2": -0.99, "asymmetry": 0.81, "Vzz_axis": "along c", "isotope": "63Cu", "quadrupole_coupling_size_MHz": 5.27, "highest_NQR_line_MHz": 2.91}}}, "ground_state": {"method": "r²SCAN", "program": "our DFT code", "energy_above_hull_meV_per_atom": 30, "magnetic_order": "none"}, "notes_on_the_results": {"notes": ["At Cu1, a coarser mesh of k-points changes the gradient by 9%.", "By Löwdin's projections, Cu1's d orbitals hold 9.79 electrons, and dxy + dx²−y² − (dxz + dyz)/2 − dz² is +0.01, with z along the axis of Vzz; Cu2's d orbitals hold 9.75 electrons, and dxy + dx²−y² − (dxz + dyz)/2 − dz² is −0.01, with z along the axis of Vzz; Cu3's d orbitals hold 9.79 electrons, and dxy + dx²−y² − (dxz + dyz)/2 − dz² is 0.00, with z along the axis of Vzz. These counts move charge from anions to cations, so they compare only between sites with like neighbours, and to about 0.03 electron. A positive imbalance makes Vzz more positive, but uneven p orbitals, which aren't counted, often outweigh it.", "The gradient at Pd1 and Pd2 is what is left of large parts that cancel. In our repeats of gradients over 0.3 × 10²¹ V/m² that passed our other checks, our DFT code's and VASP's sizes differed by over a quarter at 3 of 36 sites of Pd and 12 of 55 of Pt.", "At Hf, Pd1 and Pd2, a coarser mesh of k-points may change the gradient by up to a quarter, or by 0.04 × 10²¹ V/m² where it is small.", "Where the asymmetry is near 1, Vzz's sign and axis say little.", "The remaining notes are on the crystal's structure and ground state.", "The crystal's relaxation began in space group P2/m with 12 atoms in the primitive cell, and ended within 0.03 Å of the higher symmetry of space group Cmmm."]}, "run_times": {"this_property": ["Our DFT code, r²SCAN single point with electric field gradients (12 atoms, 1,120 k-points): 38 s on 16 vCPUs (Intel Xeon).", "Our DFT code, r²SCAN single point with electric field gradients (12 atoms, 480 k-points): 2.1 min on 4 vCPUs (Intel Xeon).", "Our DFT code, r²SCAN single point (12 atoms, 480 k-points): 3.1 min on 4 vCPUs (Intel Xeon).", "Together these used 31 vCPU-minutes."]}}